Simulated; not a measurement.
{"formula": "CaNiAl3", "space_group": "P2_1/m", "property": "relaxed structure and formation energy", "method": {"name": "r²SCAN", "program": "dft", "known_error": "On alloys and other crystals with few anions or none in our tests, it missed measured formation enthalpies by 0.05 eV per atom and volumes by 1.5% on average. Its competing phases and elements may have used any of our builds. Put on one zero, their energies agreed within 0.13 meV per atom in nine of ten, but about one magnetic run in fifty ended in another state."}, "notes": ["A learned potential took the relaxation's first steps, and DFT finished it. No distortion of lower symmetry was looked for, except any that an order of spins or orbitals brings, so the crystal may be unstable against one.", "The hull is built from a list of measured and predicted phases of these elements, in the same method. Most of those were relaxed by a learned potential and then loosely by DFT, which in a few left the potential's cell as it was.", "In our tests the cohesive energies of 22 transition metals missed by 0.4 eV per atom on average, and a compound carries its elements' errors in proportion.", "The states at the Fermi level are averaged over about 0.1 eV.", "A label such as Al1 counts that element's sites, in the structure's order.", "The formation energy is relative to fcc Ca, ferromagnetic fcc Ni and fcc Al."], "structure": {"cell": {"a": 6.721, "b": 4.026, "c": 6.918, "beta": 106.73}, "sites": [["Ca", "2e", 0.1916, 0.25, 0.1734], ["Ni", "2e", 0.4603, 0.25, 0.7361], ["Al", "2e", 0.0955, 0.25, 0.6406], ["Al", "2e", 0.6416, 0.25, 0.0967], ["Al", "2e", 0.6456, 0.25, 0.4786]], "relaxed_in": "r²SCAN", "before_relaxation": {"source": "a calculated one from the Alexandria database", "space_group": "P2_1/m", "cell": {"a": 6.78, "b": 4.033, "c": 6.965, "beta": 106.81}, "sites": [["Ca", "2e", 0.1908, 0.25, 0.1724], ["Ni", "2e", 0.4597, 0.25, 0.7357], ["Al", "2e", 0.0936, 0.25, 0.6427], ["Al", "2e", 0.6443, 0.25, 0.0966], ["Al", "2e", 0.6465, 0.25, 0.4797]]}}, "values": {"formation_energy_eV_per_atom": -0.454, "energy_above_hull_meV_per_atom": 38, "cohesive_energy_eV_per_atom": 3.96, "band_gap_eV": 0.0, "states_at_fermi_level_per_eV_per_atom": 0.42, "unenhanced_sommerfeld_coefficient_mJ_per_K2_per_mol_of_atoms": 1.0, "density_g_per_cm3": 3.33, "volume_Å3_per_atom": 17.93, "magnetic_order": "none", "dimensions_of_bonding": 3, "is_polar": false, "nearest_neighbours_Å": {"Ni–Al": 2.35, "Ca–Ni": 3.01}, "neighbours": {"Ca": "2 Ni at 3.01 Å, 11 Al at 3.09 to 3.58 Å and 2 Ca at 3.59 Å", "Ni": "7 Al at 2.35 to 2.51 Å and 2 Ca at 3.01 Å", "Al1": "1 Ni at 2.35 Å, 7 Al at 2.84 to 2.94 Å and 4 Ca (2 at 3.30, 1 at 3.47 and 1 at 3.55 Å)", "Al2": "3 Ni (1 at 2.44 and 2 at 2.51 Å), 5 Al (1 at 2.63, 2 at 2.83 and 2 at 2.94 Å) and 4 Ca (2 at 3.16, 1 at 3.22 and 1 at 3.58 Å)", "Al3": "3 Ni (1 at 2.45 and 2 at 2.48 Å), 6 Al at 2.63 to 2.93 Å and 3 Ca (2 at 3.09 and 1 at 3.17 Å)"}, "lowest_mixture_of_other_formulas": [{"formula": "CaAl2", "space_group": "Fd-3m", "share_of_atoms": 0.45, "formation_energy_eV_per_atom": -0.363, "structure_is_from": "the Materials Project"}, {"formula": "Ni3Al4", "space_group": "Ia-3d", "share_of_atoms": 0.35, "formation_energy_eV_per_atom": -0.654, "structure_is_from": "the Materials Project"}, {"formula": "CaNiAl2", "space_group": "Cmcm", "share_of_atoms": 0.2, "formation_energy_eV_per_atom": -0.5, "structure_is_by_analogy": true}], "energy_above_that_mixture_meV_per_atom": 38}, "notes_on_the_results": {"notes": ["Another structure of this formula, one from Alexandria in space group Pnma, lies 22 meV per atom below the crystal. That structure has a formation energy of −0.476 eV per atom and 17.8 Å³ per atom, and is listed with 20 atoms in its primitive cell. On its own mesh of k-points, that structure's gap is zero in r²SCAN.", "No lower state came from starting with parallel or opposed spins."]}, "run_times": {"relaxation_and_ground_state": ["The learned potential PET-OMat, first guess at the structure, which DFT may not use (10 atoms): 10 s on 4 vCPUs (AMD EPYC).", "r²SCAN single point, 6 runs (10 atoms): from 16 s (180 k-points, light settings) to 20 s (54 k-points, spin-polarised) on 4 vCPUs (Intel Xeon), summing to 1.8 min.", "r²SCAN single point, 9 runs: from 11 s to 22 s (both of those: 10 atoms, 180 k-points, spin-polarised, light settings) on 16 vCPUs (Intel Xeon), summing to 2.3 min.", "r²SCAN relaxation, 2 runs (10 atoms): 14 s (240 k-points, 5 steps) and 28 s (490 k-points, 3 steps) on 16 vCPUs (Intel Xeon).", "r²SCAN single point with band energies (10 atoms, 240 k-points, bands at 348 k-points): 8 s on 16 vCPUs (Intel Xeon).", "Together these used 58 vCPU-minutes."]}}